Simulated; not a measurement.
{"formula": "Rh2GaSi", "space_group": "P4/mmm", "property": "relaxed structure and formation energy", "method": {"name": "r²SCAN", "program": "dft", "known_error": "On alloys and other crystals with few anions or none in our tests, it missed measured formation enthalpies by 0.05 eV per atom and volumes by 1.5% on average. Its competing phases and elements may have used any of our builds. Put on one zero, their energies agreed within 0.13 meV per atom in nine of ten, but about one magnetic run in fifty ended in another state."}, "notes": ["A learned potential took the relaxation's first steps, and DFT finished it. No distortion of lower symmetry was looked for, except any that an order of spins or orbitals brings, so the crystal may be unstable against one.", "The hull is built from a list of measured and predicted phases of these elements, in the same method. Most of those were relaxed by a learned potential and then loosely by DFT, which in a few left the potential's cell as it was.", "In our tests the cohesive energies of 22 transition metals missed by 0.4 eV per atom on average, and a compound carries its elements' errors in proportion.", "The states at the Fermi level are averaged over about 0.1 eV.", "The formation energy is relative to fcc Rh, α-Ga and diamond Si.", "Our list of phases has no other structure of this formula, so none was compared."], "structure": {"cell": {"a": 2.835, "c": 6.612}, "sites": [["Rh", "2g", 0, 0, 0.2785], ["Ga", "1c", 0.5, 0.5, 0], ["Si", "1d", 0.5, 0.5, 0.5]], "relaxed_in": "r²SCAN", "before_relaxation": {"source": "a calculated one from the Alexandria database", "space_group": "P4/mmm", "cell": {"a": 2.862, "c": 6.689}, "sites": [["Rh", "2g", 0, 0, 0.2785], ["Ga", "1c", 0.5, 0.5, 0], ["Si", "1d", 0.5, 0.5, 0.5]]}}, "values": {"formation_energy_eV_per_atom": -0.703, "energy_above_hull_meV_per_atom": 84, "cohesive_energy_eV_per_atom": 5.3, "band_gap_eV": 0.0, "states_at_fermi_level_per_eV_per_atom": 0.31, "unenhanced_sommerfeld_coefficient_mJ_per_K2_per_mol_of_atoms": 0.73, "density_g_per_cm3": 9.49, "volume_Å3_per_atom": 13.28, "magnetic_order": "none", "dimensions_of_bonding": 3, "is_polar": false, "nearest_neighbours_Å": {"Rh–Si": 2.48, "Rh–Ga": 2.72}, "neighbours": {"Rh": "4 Si at 2.48 Å, 4 Ga at 2.72 Å and 5 Rh (4 at 2.83 and 1 at 2.93 Å)", "Ga": "8 Rh at 2.72 Å and 4 Ga at 2.83 Å [cuboctahedron]", "Si": "8 Rh at 2.48 Å and 4 Si at 2.83 Å"}, "shortest_distances_of_other_pairs_Å": {"Ga–Si": 3.31}, "lowest_mixture_of_other_formulas": [{"formula": "RhGa", "space_group": "Pm-3m", "share_of_atoms": 0.5, "formation_energy_eV_per_atom": -0.727, "structure_is_from": "the Materials Project"}, {"formula": "RhSi", "space_group": "Pnma", "share_of_atoms": 0.5, "formation_energy_eV_per_atom": -0.846, "structure_is_from": "the Materials Project"}], "energy_above_that_mixture_meV_per_atom": 84}, "notes_on_the_results": {"notes": ["No lower state came from starting with parallel spins."]}, "run_times": {"relaxation_and_ground_state": ["The learned potential PET-MAD, first guess at the structure, which DFT may not use (4 atoms): 12 s on 4 vCPUs (AMD EPYC).", "r²SCAN single point, 4 runs (4 atoms): from 5 s (576 k-points, light settings) to 9 s (576 k-points, spin-polarised, light settings) on 4 vCPUs (AMD EPYC), summing to 28 s.", "r²SCAN relaxation (4 atoms, 726 k-points, 6 steps): 9 s on 4 vCPUs (AMD EPYC).", "r²SCAN relaxation (4 atoms, 3,920 k-points, 6 steps): 10 s on 16 vCPUs (AMD EPYC).", "r²SCAN single point with band energies (4 atoms, 784 k-points, bands at 337 k-points): 12 s on 4 vCPUs (AMD EPYC).", "Together these used 6.7 vCPU-minutes."]}}